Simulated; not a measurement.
{"formula": "C12H4Cl4O2", "space_group": "P-1", "property": "orbital make-up of the electronic states", "method": {"name": "r²SCAN+rVV10, with Löwdin's projections of the states", "program": "our DFT code", "known_error": "In our tests on 61 crystals, our DFT code and VASP agreed within 0.05 eV on a centre and 1 point on a share nine times in ten, but another choice of orbitals often changes a share by 10 to 60% of itself, and typically moves a centre by 0.1 eV, or by 0.3 for an early metal's d and 0.7 for a metal's p."}, "notes": ["Our DFT code projects the states on free atoms' orbitals, made orthogonal by Löwdin's method, and our own script averages over energy, so counts and shares are approximate.", "A shell's centre is the mean energy of the middle 80% of its filled states, over all its element's atoms, and its marks are the means around their 10% and 90% points. Its count includes its share of the bonds, so a formally empty shell has one too.", "What a shell has below the lowest energy that is counted, as in the 2s bands of N, O and F, is left out, so its count can be short.", "Energies are from the valence-band top, and states are counted down to −12 eV. A shell may have gaps between its marks, so its centre is a mean and needn't be a level. Weight in a distant band can pull a mark far out, and the centre too.", "The shares of the highest filled and the lowest empty state are means over any states that are degenerate with them. Those within 0.3 eV can differ, since a flatter band nearby can outweigh that state.", "The rest of the states lies in shells that aren't named, such as most elements' outer s, or in no orbital, as between the atoms."], "caution": "The crystal's structure or ground state is in some doubt; see the notes after the results.", "structure": {"cell": {"a": 7.172, "b": 11.001, "c": 11.421, "alpha": 81.3, "beta": 76.68, "gamma": 82.04}, "sites": [["C", "2i", 0.0041, 0.458, 0.4584], ["C", "2i", 0.0209, 0.286, 0.2873], ["C", "2i", 0.1481, 0.6893, 0.6162], ["C", "2i", 0.1565, 0.6087, 0.5362], ["C", "2i", 0.1732, 0.4367, 0.3647], ["C", "2i", 0.1798, 0.3574, 0.284], ["C", "2i", 0.1882, 0.7595, 0.0498], ["C", "2i", 0.1897, 0.7779, 0.1743], ["C", "2i", 0.2121, 0.851, 0.9556], ["C", "2i", 0.2373, 0.0503, 0.758], ["C", "2i", 0.2426, 0.9727, 0.9726], ["C", "2i", 0.2328, 0.902, 0.1853], ["C", "2i", 0.2596, 0.1417, 0.6638], ["C", "2i", 0.2588, 0.0694, 0.8755], ["C", "2i", 0.2557, 0.9934, 0.0911], ["C", "2i", 0.2967, 0.1897, 0.8918], ["C", "2i", 0.3069, 0.2651, 0.6745], ["C", "2i", 0.3212, 0.2811, 0.7978], ["H", "2i", 0.2031, 0.8304, 0.8676], ["H", "2i", 0.2013, 0.9624, 0.7429], ["H", "2i", 0.2874, 0.5959, 0.4682], ["H", "2i", 0.2978, 0.4844, 0.3573], ["H", "2i", 0.278, 0.0833, 0.1092], ["H", "2i", 0.3061, 0.2098, 0.98], ["O", "2i", 0.0288, 0.2112, 0.216], ["O", "2i", 0.1554, 0.6983, 0.2613], ["O", "2i", 0.3325, 0.347, 0.5894], ["Cl", "2i", 0.1493, 0.6147, 0.0295], ["Cl", "2i", 0.2365, 0.1182, 0.5235], ["Cl", "2i", 0.2479, 0.9264, 0.3271], ["Cl", "2i", 0.3397, 0.7693, 0.6096], ["Cl", "2i", 0.3713, 0.4234, 0.8165], ["Cl", "2i", 0.3805, 0.3323, 0.1705]], "relaxed_in": "r²SCAN+rVV10", "starting_structure": "a measured one from the Crystallography Open Database"}, "values": {"filled_shells": {"C 2p": {"electrons_per_atom": 2.5, "centre_eV": -5.27, "lower_mark_eV": -9.5, "upper_mark_eV": -1.1}, "H 1s": {"electrons_per_atom": 0.7, "centre_eV": -6.05, "lower_mark_eV": -9.8, "upper_mark_eV": -3.6}, "O 2p": {"electrons_per_atom": 4.5, "centre_eV": -3.35, "lower_mark_eV": -6.7, "upper_mark_eV": -0.7}, "Cl 3p": {"electrons_per_atom": 5.0, "centre_eV": -3.18, "lower_mark_eV": -6.5, "upper_mark_eV": -1.3}}, "shares_within_0.3_eV_of_the_valence_band_top_percent": {"C 2p": 54, "Cl 3p": 24, "O 2p": 20, "the rest": 2}, "shares_within_0.3_eV_of_the_conduction_band_bottom_percent": {"C 2p": 65, "O 2p": 24, "Cl 3p": 9, "the rest": 2}, "shares_of_the_highest_filled_state_percent": {"C 2p": 53, "Cl 3p": 25, "O 2p": 21, "the rest": 2}, "shares_of_the_lowest_empty_state_percent": {"C 2p": 66, "O 2p": 24, "Cl 3p": 9, "the rest": 1}}, "ground_state": {"method": "r²SCAN+rVV10", "program": "our DFT code", "energy_above_hull_meV_per_atom": 295, "magnetic_order": "none"}, "notes_on_the_results": {"notes": ["The remaining notes are on the crystal's structure and ground state.", "In our tests on crystals of molecules, so narrow a gap in r²SCAN+rVV10 was typically 25 to 40% narrower than HSE06's, which may itself be too narrow."]}, "run_times": {"this_property": ["Our DFT code, r²SCAN+rVV10 single point with density of states (66 atoms, 45 k-points, 200-point k-mesh for the density of states): 2.3 min on 16 vCPUs (AMD EPYC)."]}}